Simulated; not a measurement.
{"material": "I4₁md NbP(001) on P4/mcc TaTe₄(100)", "family": "joints between two conductors", "design": {"substrate": "TaTe4", "film": "NbP", "fit": 1}, "method": "One abrupt interface between two stoichiometric slabs in vacuum, at 0 K, with the film strained to the substrate. Indices are on the axes of each space group's standard setting. Each crystal was relaxed beforehand in r²SCAN+rVV10 in VASP. The learned potential PET-MAD ranked its faces and endings, and with D3 chose the arrangement, and but for magnetic metals and some other magnets set the film's thinning and inner displacements and each slab's far face, which DFT holds as they are. On earlier builds of our DFT code (PAW, 480 eV, dipole correction), r²SCAN+rVV10 first relaxed up to 6 Å on each side of the interface, and the same atoms of each slab alone, for up to three pairs of endings. The reported pair is the one that then had the highest work of separation less the cost of its two cuts, which is the potential's less what the bare slabs gain in DFT. The (001) of NbP is cut with its metal outermost. Wherever its bare slab's outer plane isn't yet wholly of P, the method starts that slab again with its outer bilayer slid and turned over, so that each Nb lies over an atom of P in the next bilayer, and each P over one of Nb. The film is then joined to the substrate again. PET-MAD, with D3, tries 48 placings of the two relaxed slabs as rigid bodies, and r²SCAN+rVV10 relaxes the best. That cell ends 0.22 J/m² below the first, so it's reported, and its positions from the learned potential are that placing's. In the reported joined cell, NbP's outer plane is wholly of P. The other bare slab is the search's own, and may not be its lowest.", "check_against_measurements": {"summary": "The works were compared with published values for 30 pairs. The 6 pairs of solid elements, whose values rest on estimated surface energies, were 0.27 J/m² off (root mean square), but the 24 of a metal on a carbide, nitride or boride, mostly measured as liquid drops and then raised by 28% (the median by which the solid metals' calculated surface energies exceed their liquids' measured surface tensions), were 1.3 J/m² too high on average, and their differences hardly beat predicting none (1.15 against 1.26 J/m²). The work functions of 41 faces, nearly all of elements, were 0.31 eV off, and 0.11 eV too low on average. Works between other compounds, and the distance, are unchecked. About a fifth of the library was added after this comparison: most of its magnets, ordered alloys and semimetals, every crystal of over 24 atoms, and those with Pr, Nd or a noble gas.", "properties": {"work of separation": {"bar": "missed, with an error in a change of 1.18 J/m², against a bar of 0.45 and 1.44 for predicting no change", "least_change_taken_as_resolved": "1.45 J/m²"}, "contact potential": {"bar": "missed, with an error in a change of 0.41 eV, against a bar of 0.30 and 0.82 for predicting no change", "least_change_taken_as_resolved": "0.45 eV"}}}, "warnings": ["Nothing tests how far the two crystals would react in time, or whether this interface could be grown. Other faces, endings or oxygen contents can give very different values."], "caution": "Some of these results are doubtful; see the notes after them.", "substrate": {"formula": "TaTe4", "space_group": "P4/mcc", "lattice_lengths_A": [6.552, 6.552, 6.866], "face": "(100)", "cells_in_the_ending": 1, "outer_planes_before_relaxing": "Te₂, Te₂ at 1.2 Å, Ta₂ at 2.1 Å", "on_the_relaxed_bare_face": "each element's outermost atom lies at a depth of 0.0 Å for Te and 2.2 Å for Ta", "bare_work_function_eV": 4.91}, "film": {"formula": "NbP", "space_group": "I4_1md", "lattice_lengths_A": [3.334, 3.334, 11.399], "face": "(001)", "cells_in_the_ending": 1, "outer_planes_before_relaxing": "Nb, P at 0.9 Å, Nb at 2.8 Å", "on_the_relaxed_bare_face": "each element's outermost atom lies at a depth of 0.0 Å for P and 0.9 Å for Nb", "note": "The lattice lengths are the unstrained crystal's, and the bare levels the strained film's.", "bare_work_function_eV": 4.57}, "fit": "4 cells of NbP(001) on 1 of TaTe₄(100), with [100] along [010], in 45.0 Å² and 60 atoms; the film is strained by +3.0% and −1.8% in the plane and −0.4% along its normal", "values": {"work_of_separation_J_per_m2": 0.7, "shortest_distance_across_A": 3.07, "contact_potential_eV": -0.34}, "standard_errors": {}, "definitions": {"work_of_separation_J_per_m2": "The energy to part the interface into two relaxed slabs, with the film still strained.", "shortest_distance_across_A": "The shortest distance between an atom of the substrate and one of the film.", "contact_potential_eV": "The film's work function less the substrate's, on the bare faces that join."}, "search": ["the learned potential PET-MAD, with D3's dispersion, relaxed 32 placings, and has a work of separation of 2.09 J/m² for the first joined cell, against its own bare slabs", "TaTe₄ ends, before relaxing and in one cell of its face, in Te₂, Te₂ at 1.2 Å, Ta₂ at 2.1 Å", "NbP ends, before relaxing and in one cell of its face, in Nb, P at 0.9 Å, Nb at 2.8 Å"], "other_endings": [], "bonding": "shortest distance across 3.07 Å (P–Te, the film's atom first); contacts within 1.17 times their covalent radii and 0.7 Å of both atoms' shortest: Nb–Te 4.4 per nm² at 3.13 Å", "structure": {"cell_A": [[6.552, 0.0, 0.0], [0.0, 6.866, 0.0], [0.0, 0.0, 38.4]], "symbols": "Te Te Te Te Ta Ta Te Te Te Te Te Te Te Te Ta Ta Te Te Te Te P Nb P Nb P Nb P Nb P Nb P Nb P Nb P Nb P Nb P Nb P Nb P Nb P Nb P Nb P Nb P Nb P Nb P Nb P Nb P Nb", "substrate_atoms": 20, "positions_from_the_learned_potential_A": [[5.92, 0.0, 6.59], [0.63, 3.44, 6.59], [2.08, 0.0, 7.7], [4.46, 3.44, 7.7], [6.55, 5.16, 8.79], [6.55, 1.72, 8.79], [4.4, 0.01, 9.67], [2.15, 3.44, 9.67], [1.02, 0.0, 10.89], [5.52, 3.44, 10.9], [5.59, 6.86, 13.07], [0.97, 3.43, 13.07], [2.15, 6.86, 14.28], [4.4, 3.43, 14.28], [6.55, 5.15, 15.19], [6.55, 1.71, 15.19], [4.45, 6.86, 16.24], [2.1, 3.43, 16.24], [0.62, 6.86, 17.39], [5.93, 3.43, 17.39], [1.64, 6.84, 31.81], [3.28, 5.13, 30.95], [1.64, 1.7, 29.0], [3.28, 6.85, 28.03], [6.55, 1.7, 26.16], [1.63, 6.85, 25.23], [6.54, 6.85, 23.33], [1.63, 5.13, 22.45], [4.9, 1.7, 19.76], [6.54, 6.85, 20.61], [4.92, 6.84, 31.81], [0.0, 5.13, 30.95], [4.91, 1.7, 29.0], [0.0, 6.85, 28.03], [3.27, 1.7, 26.16], [4.91, 6.85, 25.23], [3.27, 6.85, 23.33], [4.91, 5.13, 22.45], [4.9, 5.14, 19.76], [6.54, 3.42, 20.61], [1.64, 3.41, 31.81], [3.28, 1.7, 30.95], [1.64, 5.13, 29.0], [3.28, 3.42, 28.03], [6.55, 5.13, 26.16], [1.63, 3.42, 25.23], [6.54, 3.42, 23.33], [1.63, 1.7, 22.45], [1.63, 5.14, 19.76], [3.27, 3.42, 20.61], [4.92, 3.41, 31.81], [0.0, 1.7, 30.95], [4.91, 5.13, 29.0], [0.0, 3.42, 28.03], [3.27, 5.13, 26.16], [4.91, 3.42, 25.23], [3.27, 3.42, 23.33], [4.91, 1.7, 22.45], [1.63, 1.7, 19.76], [3.27, 6.85, 20.61]], "relaxed_positions_A": [[5.92, 0.0, 6.59], [0.63, 3.44, 6.59], [2.08, 0.0, 7.7], [4.46, 3.44, 7.7], [6.55, 5.16, 8.79], [6.55, 1.72, 8.79], [4.4, 0.01, 9.67], [2.15, 3.44, 9.67], [1.02, 0.0, 10.89], [5.52, 3.44, 10.9], [5.62, 6.86, 13.12], [0.93, 3.43, 13.12], [2.12, 6.86, 14.35], [4.42, 3.43, 14.35], [6.55, 5.14, 15.27], [6.55, 1.71, 15.27], [4.42, 6.86, 16.24], [2.13, 3.43, 16.24], [0.72, 6.86, 17.46], [5.83, 3.43, 17.46], [1.64, 6.85, 31.84], [3.28, 5.13, 30.98], [1.64, 1.71, 29.03], [3.28, 6.86, 28.06], [6.55, 1.71, 26.19], [1.63, 6.86, 25.26], [6.55, 6.86, 23.34], [1.62, 5.14, 22.48], [4.87, 1.69, 19.81], [6.54, 6.86, 20.51], [4.92, 6.85, 31.84], [0.01, 5.13, 30.98], [4.92, 1.71, 29.03], [0.0, 6.86, 28.06], [3.27, 1.71, 26.19], [4.91, 6.86, 25.26], [3.27, 6.86, 23.36], [4.92, 5.14, 22.48], [4.87, 5.15, 19.81], [6.55, 3.42, 20.51], [1.64, 3.42, 31.84], [3.28, 1.7, 30.98], [1.64, 5.14, 29.03], [3.28, 3.42, 28.06], [6.55, 5.14, 26.19], [1.63, 3.42, 25.26], [6.55, 3.42, 23.34], [1.62, 1.71, 22.48], [1.67, 5.13, 19.81], [3.28, 3.42, 20.67], [4.92, 3.42, 31.84], [0.01, 1.7, 30.98], [4.92, 5.14, 29.03], [0.0, 3.42, 28.06], [3.27, 5.14, 26.19], [4.91, 3.42, 25.26], [3.27, 3.42, 23.36], [4.92, 1.71, 22.48], [1.67, 1.72, 19.81], [3.27, 6.86, 20.67]], "largest_force_eV_per_A": 0.032}, "notes_on_the_results": {"warnings": ["The joined cell has rearranged, moving an atom of Nb in NbP by 2.0 Å, and another search could end elsewhere.", "Alone, the slab of NbP has rearranged, moving an atom of Nb by 2.0 Å, much as in the joined cell. Its bare levels are that slab's, and the work is measured against it.", "The new slab is one more start, and not a search of the face's reconstructions, and the second joined cell is one more placing. A lower joined cell would have a higher work, and could have another line-up and dipole. The comparison with measurements had each search's own bare slabs and joined cell, so it doesn't test a work that is found this way."]}, "run_times": ["structure search with the learned potential PET-MAD and D3 (60 atoms): 128 s on 16 vCPUs (AMD EPYC).", "r²SCAN+rVV10 relaxation of a slab in our DFT code, 3 runs (20 to 60 atoms): 44 to 216 s each on 16 vCPUs (Intel Xeon).", "r²SCAN+rVV10 single point of a slab in our DFT code, 3 runs (20 to 60 atoms): 24 to 143 s each on 16 vCPUs (AMD EPYC, Intel Xeon).", "r²SCAN+rVV10 single point of a slab in our DFT code, 5 runs (20 to 60 atoms): 30 to 114 s each on 8 vCPUs (AMD EPYC).", "r²SCAN+rVV10 relaxation of a slab in our DFT code, 2 runs (40 to 60 atoms): 46 to 93 s each on 8 vCPUs (AMD EPYC).", "search of a film's placings with the learned potential PET-MAD and D3 (60 atoms): 39 s on 16 vCPUs (AMD EPYC)."]}